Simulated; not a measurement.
{"series": "Lone atoms going under ScSi(010)", "what_changes": "the guest", "about": "These values are gathered from the members' own records, and the series may have further members that aren't given here. A pair of members is compared in the methods that have both. The methods disagree on it if two put it in opposite orders, each by more than any stated margin, and it's otherwise too close to tell if one is within that margin. Signs are counted likewise. A percentage is null where the mean size is within the margin. Agreement between methods doesn't show that they're right.", "quantities": [{"quantity": "the shallow state's energy over that on the face, in eV", "methods_and_checks": ["Plane-wave PAW DFT in VASP 6.6.1, with its usual datasets at 450 eV. rev-vdW-DF2 made the structures, from the proposals of the learned potential PET-MAD. RPBE, BEEF-vdW and r²SCAN+rVV10 are single points on those, with all lengths scaled to each one's own lattice. The face is an ideal one, in a small cell with no other defect, and energies are electronic unless they say otherwise. The shallow zone is the first 2 to 3 Å under the face, and the deep one the next as many. The values are for one atom going under, while any others stay on the face. Our check against measurements, mostly quoted ones, had only lone atoms in pure metals, with no halogen and only two on a lattice site. It added the interstitials' zero-point energies. For the deepest H's energy against the enthalpy of solution in the bulk, in 14 cases (H), rev-vdW-DF2 was off by a mean 0.11 eV (24% of their mean size), and by 21% in the changes between them, which met our mark. The first figure is 42% in RPBE, 52% in BEEF-vdW and 23% in r²SCAN+rVV10. For the face's state against the deepest, beside the enthalpy of segregation, in 15 cases (C, S, Si and H), rev-vdW-DF2 was off by a mean 0.29 eV (23% of their mean size), and by 56% in the changes between them, which missed our mark. The first figure is 25% in RPBE, 25% in BEEF-vdW and 30% in r²SCAN+rVV10. Those on a lattice site were off by 0.70 eV (50%) and 0.75 eV (79%), against measurements that we had marked beforehand as weak. For the barriers against measured ones, most of which are of diffusion in the bulk and were set beside the inner hop's, in 15 cases (C, H, N and O), rev-vdW-DF2 was off by a mean 0.24 eV (18% of their mean size), and by 34% in the changes between them, which missed our mark. The first figure is 17% in RPBE, 19% in BEEF-vdW and 19% in r²SCAN+rVV10."], "members": [{"member": "H", "note": "The top before the deep state may be a magnet, as its test with spin gave no usable energy.", "rev-vdW-DF2": 0.74, "RPBE": 0.85, "BEEF-vdW": 0.86, "r²SCAN+rVV10": 0.85}, {"member": "B", "note": "The shallow state may be a magnet, as its test with spin gave no usable energy. The shallow state isn't the lowest that was found. A structure with one of the film's atoms moved by over 1.5 Å lies 2.05 eV lower, in rev-vdW-DF2 on the structures' mesh, and such structures weren't sought for themselves. The top before the deep state may be a magnet, as its test with spin gave no usable energy.", "rev-vdW-DF2": -0.01, "RPBE": 0.11, "BEEF-vdW": 0.11, "r²SCAN+rVV10": 0.17}, {"member": "C", "note": "The shallow state has one of the film's atoms 1.5 Å off its site, so its energy includes that rearrangement. The deep state may be a magnet, as its test with spin gave no usable energy. The top before the shallow state may be a magnet, as its test with spin gave no usable energy.", "rev-vdW-DF2": -0.59, "RPBE": -0.43, "BEEF-vdW": -0.55, "r²SCAN+rVV10": -0.55}, {"member": "N", "note": "The state on the face may be a magnet, as its test with spin gave no usable energy. The deep state may be a magnet, as its test with spin gave no usable energy.", "rev-vdW-DF2": 0.38, "RPBE": 0.51, "BEEF-vdW": 0.48, "r²SCAN+rVV10": 0.35}, {"member": "O", "note": "The shallow state may be a magnet, as its test with spin gave no usable energy. The deep state may be a magnet, as its test with spin gave no usable energy. The top before the shallow state may be a magnet, as its test with spin gave no usable energy. The top before the deep state may be a magnet, as its test with spin gave no usable energy.", "rev-vdW-DF2": 0.88, "RPBE": 1.2, "BEEF-vdW": 1.08, "r²SCAN+rVV10": 0.88}, {"member": "F", "note": "The shallow state may be a magnet, as its test with spin gave no usable energy. The shallow state isn't the lowest that was found. A structure with one of the film's atoms moved by over 1.5 Å lies 0.12 eV lower, in rev-vdW-DF2 on the structures' mesh, and such structures weren't sought for themselves.", "rev-vdW-DF2": 3.34, "RPBE": 3.59, "BEEF-vdW": 3.56, "r²SCAN+rVV10": 3.49}, {"member": "S", "note": "The shallow state may be a magnet, as its test with spin gave no usable energy. The shallow state isn't the lowest that was found. A structure with one of the film's atoms moved by over 1.5 Å lies 1.74 eV lower, in rev-vdW-DF2 on the structures' mesh, and such structures weren't sought for themselves. The deep state isn't the lowest that was found. A structure with one of the film's atoms moved by over 1.5 Å lies 1.34 eV lower, in rev-vdW-DF2 on the structures' mesh, and such structures weren't sought for themselves. The top before the shallow state may be a magnet, as its test with spin gave no usable energy. The top before the shallow state has a whole plane of the film shifted sideways by 0.3 Å, so its energy may depend on the slab's size. The top before the shallow state may be too high, as another route couldn't be settled in DFT. Its proposed saddle didn't converge. The top before the deep state has a whole plane of the film shifted sideways by 0.3 Å, so its energy may depend on the slab's size. The top before the deep state may be too high, as another route couldn't be settled in DFT. Its proposed saddle didn't converge.", "rev-vdW-DF2": 3.76, "RPBE": 3.87, "BEEF-vdW": 4.02, "r²SCAN+rVV10": 4.08}], "agreement": {"margin": 0.05, "all methods": {"on_each_member's_sign": {"agree": 6, "disagree": 0, "too_close_to_tell": 1}, "on_each_pair's_order": {"agree": 20, "disagree": 0, "too_close_to_tell": 1}}, "RPBE against rev-vdW-DF2": {"on_each_member's_sign": {"agree": 6, "disagree": 0, "too_close_to_tell": 1}, "on_each_pair's_order": {"agree": 21, "disagree": 0}, "mean_difference": 0.171, "mean_absolute_difference_as_percent_of_the_mean_size": 12.4, "mean_absolute_difference_in_changes_between_members_as_percent_of_their_mean_size": 4.7}, "BEEF-vdW against rev-vdW-DF2": {"on_each_member's_sign": {"agree": 6, "disagree": 0, "too_close_to_tell": 1}, "on_each_pair's_order": {"agree": 21, "disagree": 0}, "mean_difference": 0.151, "mean_absolute_difference_as_percent_of_the_mean_size": 10.9, "mean_absolute_difference_in_changes_between_members_as_percent_of_their_mean_size": 4.8}, "r²SCAN+rVV10 against rev-vdW-DF2": {"on_each_member's_sign": {"agree": 6, "disagree": 0, "too_close_to_tell": 1}, "on_each_pair's_order": {"agree": 20, "disagree": 0, "too_close_to_tell": 1}, "mean_difference": 0.11, "mean_absolute_difference_as_percent_of_the_mean_size": 8.6, "mean_absolute_difference_in_changes_between_members_as_percent_of_their_mean_size": 7.5}}}, {"quantity": "the deep state's energy over that on the face, in eV", "methods_and_checks": ["Plane-wave PAW DFT in VASP 6.6.1, with its usual datasets at 450 eV. rev-vdW-DF2 made the structures, from the proposals of the learned potential PET-MAD. RPBE, BEEF-vdW and r²SCAN+rVV10 are single points on those, with all lengths scaled to each one's own lattice. The face is an ideal one, in a small cell with no other defect, and energies are electronic unless they say otherwise. The shallow zone is the first 2 to 3 Å under the face, and the deep one the next as many. The values are for one atom going under, while any others stay on the face. Our check against measurements, mostly quoted ones, had only lone atoms in pure metals, with no halogen and only two on a lattice site. It added the interstitials' zero-point energies. For the deepest H's energy against the enthalpy of solution in the bulk, in 14 cases (H), rev-vdW-DF2 was off by a mean 0.11 eV (24% of their mean size), and by 21% in the changes between them, which met our mark. The first figure is 42% in RPBE, 52% in BEEF-vdW and 23% in r²SCAN+rVV10. For the face's state against the deepest, beside the enthalpy of segregation, in 15 cases (C, S, Si and H), rev-vdW-DF2 was off by a mean 0.29 eV (23% of their mean size), and by 56% in the changes between them, which missed our mark. The first figure is 25% in RPBE, 25% in BEEF-vdW and 30% in r²SCAN+rVV10. Those on a lattice site were off by 0.70 eV (50%) and 0.75 eV (79%), against measurements that we had marked beforehand as weak. For the barriers against measured ones, most of which are of diffusion in the bulk and were set beside the inner hop's, in 15 cases (C, H, N and O), rev-vdW-DF2 was off by a mean 0.24 eV (18% of their mean size), and by 34% in the changes between them, which missed our mark. The first figure is 17% in RPBE, 19% in BEEF-vdW and 19% in r²SCAN+rVV10."], "members": [{"member": "H", "note": "The top before the deep state may be a magnet, as its test with spin gave no usable energy.", "rev-vdW-DF2": 0.12, "RPBE": 0.24, "BEEF-vdW": 0.22, "r²SCAN+rVV10": 0.17}, {"member": "B", "note": "The shallow state may be a magnet, as its test with spin gave no usable energy. The shallow state isn't the lowest that was found. A structure with one of the film's atoms moved by over 1.5 Å lies 2.05 eV lower, in rev-vdW-DF2 on the structures' mesh, and such structures weren't sought for themselves. The top before the deep state may be a magnet, as its test with spin gave no usable energy.", "rev-vdW-DF2": -0.36, "RPBE": -0.22, "BEEF-vdW": -0.26, "r²SCAN+rVV10": -0.17}, {"member": "C", "note": "The shallow state has one of the film's atoms 1.5 Å off its site, so its energy includes that rearrangement. The deep state may be a magnet, as its test with spin gave no usable energy. The top before the shallow state may be a magnet, as its test with spin gave no usable energy.", "rev-vdW-DF2": -0.53, "RPBE": -0.41, "BEEF-vdW": -0.48, "r²SCAN+rVV10": -0.53}, {"member": "N", "note": "The state on the face may be a magnet, as its test with spin gave no usable energy. The deep state may be a magnet, as its test with spin gave no usable energy.", "rev-vdW-DF2": -0.21, "RPBE": 0.0, "BEEF-vdW": -0.07, "r²SCAN+rVV10": -0.22}, {"member": "O", "note": "The shallow state may be a magnet, as its test with spin gave no usable energy. The deep state may be a magnet, as its test with spin gave no usable energy. The top before the shallow state may be a magnet, as its test with spin gave no usable energy. The top before the deep state may be a magnet, as its test with spin gave no usable energy.", "rev-vdW-DF2": 0.1, "RPBE": 0.48, "BEEF-vdW": 0.32, "r²SCAN+rVV10": 0.08}, {"member": "F", "note": "The shallow state may be a magnet, as its test with spin gave no usable energy. The shallow state isn't the lowest that was found. A structure with one of the film's atoms moved by over 1.5 Å lies 0.12 eV lower, in rev-vdW-DF2 on the structures' mesh, and such structures weren't sought for themselves.", "rev-vdW-DF2": 1.64, "RPBE": 1.92, "BEEF-vdW": 1.82, "r²SCAN+rVV10": 1.61}, {"member": "P", "note": "The top before the deep state may be a magnet, as its test with spin gave no usable energy.", "rev-vdW-DF2": 2.9, "RPBE": 2.96, "BEEF-vdW": 3.06, "r²SCAN+rVV10": 3.18}, {"member": "S", "note": "The shallow state may be a magnet, as its test with spin gave no usable energy. The shallow state isn't the lowest that was found. A structure with one of the film's atoms moved by over 1.5 Å lies 1.74 eV lower, in rev-vdW-DF2 on the structures' mesh, and such structures weren't sought for themselves. The deep state isn't the lowest that was found. A structure with one of the film's atoms moved by over 1.5 Å lies 1.34 eV lower, in rev-vdW-DF2 on the structures' mesh, and such structures weren't sought for themselves. The top before the shallow state may be a magnet, as its test with spin gave no usable energy. The top before the shallow state has a whole plane of the film shifted sideways by 0.3 Å, so its energy may depend on the slab's size. The top before the shallow state may be too high, as another route couldn't be settled in DFT. Its proposed saddle didn't converge. The top before the deep state has a whole plane of the film shifted sideways by 0.3 Å, so its energy may depend on the slab's size. The top before the deep state may be too high, as another route couldn't be settled in DFT. Its proposed saddle didn't converge.", "rev-vdW-DF2": 2.56, "RPBE": 2.68, "BEEF-vdW": 2.82, "r²SCAN+rVV10": 2.79}, {"member": "Cl", "note": "The deep state isn't the lowest that was found. A structure with one of the film's atoms moved by over 1.5 Å lies 1.34 eV lower, in rev-vdW-DF2 on the structures' mesh, and such structures weren't sought for themselves.", "rev-vdW-DF2": 4.17, "RPBE": 4.51, "BEEF-vdW": 4.56, "r²SCAN+rVV10": 4.48}], "agreement": {"margin": 0.05, "all methods": {"on_each_member's_sign": {"agree": 8, "disagree": 0, "too_close_to_tell": 1}, "on_each_pair's_order": {"agree": 34, "disagree": 1, "too_close_to_tell": 1}}, "RPBE against rev-vdW-DF2": {"on_each_member's_sign": {"agree": 8, "disagree": 0, "too_close_to_tell": 1}, "on_each_pair's_order": {"agree": 35, "disagree": 0, "too_close_to_tell": 1}, "mean_difference": 0.197, "mean_absolute_difference_as_percent_of_the_mean_size": 14.1, "mean_absolute_difference_in_changes_between_members_as_percent_of_their_mean_size": 6.6}, "BEEF-vdW against rev-vdW-DF2": {"on_each_member's_sign": {"agree": 9, "disagree": 0}, "on_each_pair's_order": {"agree": 35, "disagree": 0, "too_close_to_tell": 1}, "mean_difference": 0.178, "mean_absolute_difference_as_percent_of_the_mean_size": 12.7, "mean_absolute_difference_in_changes_between_members_as_percent_of_their_mean_size": 5.9}, "r²SCAN+rVV10 against rev-vdW-DF2": {"on_each_member's_sign": {"agree": 9, "disagree": 0}, "on_each_pair's_order": {"agree": 34, "disagree": 0, "too_close_to_tell": 2}, "mean_difference": 0.111, "mean_absolute_difference_as_percent_of_the_mean_size": 8.9, "mean_absolute_difference_in_changes_between_members_as_percent_of_their_mean_size": 8.2}}}, {"quantity": "the barrier from the face to the shallow state, in eV", "methods_and_checks": ["Plane-wave PAW DFT in VASP 6.6.1, with its usual datasets at 450 eV. rev-vdW-DF2 made the structures, from the proposals of the learned potential PET-MAD. RPBE, BEEF-vdW and r²SCAN+rVV10 are single points on those, with all lengths scaled to each one's own lattice. The face is an ideal one, in a small cell with no other defect, and energies are electronic unless they say otherwise. The shallow zone is the first 2 to 3 Å under the face, and the deep one the next as many. The values are for one atom going under, while any others stay on the face. Our check against measurements, mostly quoted ones, had only lone atoms in pure metals, with no halogen and only two on a lattice site. It added the interstitials' zero-point energies. For the deepest H's energy against the enthalpy of solution in the bulk, in 14 cases (H), rev-vdW-DF2 was off by a mean 0.11 eV (24% of their mean size), and by 21% in the changes between them, which met our mark. The first figure is 42% in RPBE, 52% in BEEF-vdW and 23% in r²SCAN+rVV10. For the face's state against the deepest, beside the enthalpy of segregation, in 15 cases (C, S, Si and H), rev-vdW-DF2 was off by a mean 0.29 eV (23% of their mean size), and by 56% in the changes between them, which missed our mark. The first figure is 25% in RPBE, 25% in BEEF-vdW and 30% in r²SCAN+rVV10. Those on a lattice site were off by 0.70 eV (50%) and 0.75 eV (79%), against measurements that we had marked beforehand as weak. For the barriers against measured ones, most of which are of diffusion in the bulk and were set beside the inner hop's, in 15 cases (C, H, N and O), rev-vdW-DF2 was off by a mean 0.24 eV (18% of their mean size), and by 34% in the changes between them, which missed our mark. The first figure is 17% in RPBE, 19% in BEEF-vdW and 19% in r²SCAN+rVV10."], "members": [{"member": "H", "note": "The top before the deep state may be a magnet, as its test with spin gave no usable energy.", "rev-vdW-DF2": 1.35, "RPBE": 1.42, "BEEF-vdW": 1.47, "r²SCAN+rVV10": 1.49}, {"member": "B", "note": "The shallow state may be a magnet, as its test with spin gave no usable energy. The shallow state isn't the lowest that was found. A structure with one of the film's atoms moved by over 1.5 Å lies 2.05 eV lower, in rev-vdW-DF2 on the structures' mesh, and such structures weren't sought for themselves. The top before the deep state may be a magnet, as its test with spin gave no usable energy.", "rev-vdW-DF2": 0.53, "RPBE": 0.48, "BEEF-vdW": 0.59, "r²SCAN+rVV10": 0.65}, {"member": "C", "note": "The shallow state has one of the film's atoms 1.5 Å off its site, so its energy includes that rearrangement. The deep state may be a magnet, as its test with spin gave no usable energy. The top before the shallow state may be a magnet, as its test with spin gave no usable energy.", "rev-vdW-DF2": 0.75, "RPBE": 0.77, "BEEF-vdW": 0.74, "r²SCAN+rVV10": 0.79}, {"member": "N", "note": "The state on the face may be a magnet, as its test with spin gave no usable energy. The deep state may be a magnet, as its test with spin gave no usable energy.", "rev-vdW-DF2": 1.6, "RPBE": 1.69, "BEEF-vdW": 1.71, "r²SCAN+rVV10": 1.67}, {"member": "O", "note": "The shallow state may be a magnet, as its test with spin gave no usable energy. The deep state may be a magnet, as its test with spin gave no usable energy. The top before the shallow state may be a magnet, as its test with spin gave no usable energy. The top before the deep state may be a magnet, as its test with spin gave no usable energy.", "rev-vdW-DF2": 2.22, "RPBE": 2.43, "BEEF-vdW": 2.43, "r²SCAN+rVV10": 2.29}, {"member": "F", "note": "The shallow state may be a magnet, as its test with spin gave no usable energy. The shallow state isn't the lowest that was found. A structure with one of the film's atoms moved by over 1.5 Å lies 0.12 eV lower, in rev-vdW-DF2 on the structures' mesh, and such structures weren't sought for themselves.", "rev-vdW-DF2": 3.97, "RPBE": 4.16, "BEEF-vdW": 4.22, "r²SCAN+rVV10": 4.11}, {"member": "S", "note": "The shallow state may be a magnet, as its test with spin gave no usable energy. The shallow state isn't the lowest that was found. A structure with one of the film's atoms moved by over 1.5 Å lies 1.74 eV lower, in rev-vdW-DF2 on the structures' mesh, and such structures weren't sought for themselves. The deep state isn't the lowest that was found. A structure with one of the film's atoms moved by over 1.5 Å lies 1.34 eV lower, in rev-vdW-DF2 on the structures' mesh, and such structures weren't sought for themselves. The top before the shallow state may be a magnet, as its test with spin gave no usable energy. The top before the shallow state has a whole plane of the film shifted sideways by 0.3 Å, so its energy may depend on the slab's size. The top before the shallow state may be too high, as another route couldn't be settled in DFT. Its proposed saddle didn't converge. The top before the deep state has a whole plane of the film shifted sideways by 0.3 Å, so its energy may depend on the slab's size. The top before the deep state may be too high, as another route couldn't be settled in DFT. Its proposed saddle didn't converge.", "rev-vdW-DF2": 3.8, "RPBE": 3.88, "BEEF-vdW": 4.03, "r²SCAN+rVV10": 4.11}], "agreement": {"margin": 0.05, "all methods": {"on_each_member's_sign": {"agree": 7, "disagree": 0}, "on_each_pair's_order": {"agree": 20, "disagree": 0, "too_close_to_tell": 1}}, "RPBE against rev-vdW-DF2": {"on_each_member's_sign": {"agree": 7, "disagree": 0}, "on_each_pair's_order": {"agree": 21, "disagree": 0}, "mean_difference": 0.0871, "mean_absolute_difference_as_percent_of_the_mean_size": 5.0, "mean_absolute_difference_in_changes_between_members_as_percent_of_their_mean_size": 6.6}, "BEEF-vdW against rev-vdW-DF2": {"on_each_member's_sign": {"agree": 7, "disagree": 0}, "on_each_pair's_order": {"agree": 21, "disagree": 0}, "mean_difference": 0.139, "mean_absolute_difference_as_percent_of_the_mean_size": 7.0, "mean_absolute_difference_in_changes_between_members_as_percent_of_their_mean_size": 7.1}, "r²SCAN+rVV10 against rev-vdW-DF2": {"on_each_member's_sign": {"agree": 7, "disagree": 0}, "on_each_pair's_order": {"agree": 20, "disagree": 0, "too_close_to_tell": 1}, "mean_difference": 0.127, "mean_absolute_difference_as_percent_of_the_mean_size": 6.3, "mean_absolute_difference_in_changes_between_members_as_percent_of_their_mean_size": 5.9}}}, {"quantity": "the barrier from the shallow state to the deep state, in eV", "methods_and_checks": ["Plane-wave PAW DFT in VASP 6.6.1, with its usual datasets at 450 eV. rev-vdW-DF2 made the structures, from the proposals of the learned potential PET-MAD. RPBE, BEEF-vdW and r²SCAN+rVV10 are single points on those, with all lengths scaled to each one's own lattice. The face is an ideal one, in a small cell with no other defect, and energies are electronic unless they say otherwise. The shallow zone is the first 2 to 3 Å under the face, and the deep one the next as many. The values are for one atom going under, while any others stay on the face. Our check against measurements, mostly quoted ones, had only lone atoms in pure metals, with no halogen and only two on a lattice site. It added the interstitials' zero-point energies. For the deepest H's energy against the enthalpy of solution in the bulk, in 14 cases (H), rev-vdW-DF2 was off by a mean 0.11 eV (24% of their mean size), and by 21% in the changes between them, which met our mark. The first figure is 42% in RPBE, 52% in BEEF-vdW and 23% in r²SCAN+rVV10. For the face's state against the deepest, beside the enthalpy of segregation, in 15 cases (C, S, Si and H), rev-vdW-DF2 was off by a mean 0.29 eV (23% of their mean size), and by 56% in the changes between them, which missed our mark. The first figure is 25% in RPBE, 25% in BEEF-vdW and 30% in r²SCAN+rVV10. Those on a lattice site were off by 0.70 eV (50%) and 0.75 eV (79%), against measurements that we had marked beforehand as weak. For the barriers against measured ones, most of which are of diffusion in the bulk and were set beside the inner hop's, in 15 cases (C, H, N and O), rev-vdW-DF2 was off by a mean 0.24 eV (18% of their mean size), and by 34% in the changes between them, which missed our mark. The first figure is 17% in RPBE, 19% in BEEF-vdW and 19% in r²SCAN+rVV10."], "members": [{"member": "H", "note": "The top before the deep state may be a magnet, as its test with spin gave no usable energy.", "rev-vdW-DF2": 0.28, "RPBE": 0.26, "BEEF-vdW": 0.27, "r²SCAN+rVV10": 0.28}, {"member": "C", "note": "The shallow state has one of the film's atoms 1.5 Å off its site, so its energy includes that rearrangement. The deep state may be a magnet, as its test with spin gave no usable energy. The top before the shallow state may be a magnet, as its test with spin gave no usable energy.", "rev-vdW-DF2": 1.65, "RPBE": 1.51, "BEEF-vdW": 1.6, "r²SCAN+rVV10": 1.65}, {"member": "O", "note": "The shallow state may be a magnet, as its test with spin gave no usable energy. The deep state may be a magnet, as its test with spin gave no usable energy. The top before the shallow state may be a magnet, as its test with spin gave no usable energy. The top before the deep state may be a magnet, as its test with spin gave no usable energy.", "rev-vdW-DF2": 0.37, "RPBE": 0.33, "BEEF-vdW": 0.33, "r²SCAN+rVV10": 0.34}], "agreement": {"margin": 0.05, "all methods": {"on_each_member's_sign": {"agree": 3, "disagree": 0}, "on_each_pair's_order": {"agree": 3, "disagree": 0}}, "RPBE against rev-vdW-DF2": {"on_each_member's_sign": {"agree": 3, "disagree": 0}, "on_each_pair's_order": {"agree": 3, "disagree": 0}, "mean_difference": -0.0667, "mean_absolute_difference_as_percent_of_the_mean_size": 8.7, "mean_absolute_difference_in_changes_between_members_as_percent_of_their_mean_size": 8.8}, "BEEF-vdW against rev-vdW-DF2": {"on_each_member's_sign": {"agree": 3, "disagree": 0}, "on_each_pair's_order": {"agree": 3, "disagree": 0}, "mean_difference": -0.0333, "mean_absolute_difference_as_percent_of_the_mean_size": 4.3, "mean_absolute_difference_in_changes_between_members_as_percent_of_their_mean_size": 2.9}, "r²SCAN+rVV10 against rev-vdW-DF2": {"on_each_member's_sign": {"agree": 3, "disagree": 0}, "on_each_pair's_order": {"agree": 3, "disagree": 0}, "mean_difference": -0.01, "mean_absolute_difference_as_percent_of_the_mean_size": 1.3, "mean_absolute_difference_in_changes_between_members_as_percent_of_their_mean_size": 2.2}}}, {"quantity": "the barrier from the face to the deep state, in eV", "methods_and_checks": ["Plane-wave PAW DFT in VASP 6.6.1, with its usual datasets at 450 eV. rev-vdW-DF2 made the structures, from the proposals of the learned potential PET-MAD. RPBE, BEEF-vdW and r²SCAN+rVV10 are single points on those, with all lengths scaled to each one's own lattice. The face is an ideal one, in a small cell with no other defect, and energies are electronic unless they say otherwise. The shallow zone is the first 2 to 3 Å under the face, and the deep one the next as many. The values are for one atom going under, while any others stay on the face. Our check against measurements, mostly quoted ones, had only lone atoms in pure metals, with no halogen and only two on a lattice site. It added the interstitials' zero-point energies. For the deepest H's energy against the enthalpy of solution in the bulk, in 14 cases (H), rev-vdW-DF2 was off by a mean 0.11 eV (24% of their mean size), and by 21% in the changes between them, which met our mark. The first figure is 42% in RPBE, 52% in BEEF-vdW and 23% in r²SCAN+rVV10. For the face's state against the deepest, beside the enthalpy of segregation, in 15 cases (C, S, Si and H), rev-vdW-DF2 was off by a mean 0.29 eV (23% of their mean size), and by 56% in the changes between them, which missed our mark. The first figure is 25% in RPBE, 25% in BEEF-vdW and 30% in r²SCAN+rVV10. Those on a lattice site were off by 0.70 eV (50%) and 0.75 eV (79%), against measurements that we had marked beforehand as weak. For the barriers against measured ones, most of which are of diffusion in the bulk and were set beside the inner hop's, in 15 cases (C, H, N and O), rev-vdW-DF2 was off by a mean 0.24 eV (18% of their mean size), and by 34% in the changes between them, which missed our mark. The first figure is 17% in RPBE, 19% in BEEF-vdW and 19% in r²SCAN+rVV10."], "members": [{"member": "P", "note": "The top before the deep state may be a magnet, as its test with spin gave no usable energy.", "rev-vdW-DF2": 3.78, "RPBE": 3.73, "BEEF-vdW": 3.91, "r²SCAN+rVV10": 4.03}, {"member": "Cl", "note": "The deep state isn't the lowest that was found. A structure with one of the film's atoms moved by over 1.5 Å lies 1.34 eV lower, in rev-vdW-DF2 on the structures' mesh, and such structures weren't sought for themselves.", "rev-vdW-DF2": 5.72, "RPBE": 5.83, "BEEF-vdW": 5.9, "r²SCAN+rVV10": 6.15}], "agreement": {"margin": 0.05, "all methods": {"on_each_member's_sign": {"agree": 2, "disagree": 0}, "on_each_pair's_order": {"agree": 1, "disagree": 0}}, "RPBE against rev-vdW-DF2": {"on_each_member's_sign": {"agree": 2, "disagree": 0}, "on_each_pair's_order": {"agree": 1, "disagree": 0}, "mean_difference": 0.03, "mean_absolute_difference_as_percent_of_the_mean_size": 1.7, "mean_absolute_difference_in_changes_between_members_as_percent_of_their_mean_size": 8.2}, "BEEF-vdW against rev-vdW-DF2": {"on_each_member's_sign": {"agree": 2, "disagree": 0}, "on_each_pair's_order": {"agree": 1, "disagree": 0}, "mean_difference": 0.155, "mean_absolute_difference_as_percent_of_the_mean_size": 3.3, "mean_absolute_difference_in_changes_between_members_as_percent_of_their_mean_size": 2.6}, "r²SCAN+rVV10 against rev-vdW-DF2": {"on_each_member's_sign": {"agree": 2, "disagree": 0}, "on_each_pair's_order": {"agree": 1, "disagree": 0}, "mean_difference": 0.34, "mean_absolute_difference_as_percent_of_the_mean_size": 7.2, "mean_absolute_difference_in_changes_between_members_as_percent_of_their_mean_size": 9.3}}}]}